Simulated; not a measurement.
{"series": "Au on Al's site in different crystals, at a charge of −2, as a scatterer of heat", "what_changes": "the host, in order of its own conductivity", "about": "These values are gathered from the members' own records, and the series may have further members that aren't given here. A pair of members is compared in the methods that have both. The methods disagree on it if two put it in opposite orders, each by more than any stated margin, and it's otherwise too close to tell if one is within that margin. Signs are counted likewise. A percentage is null where the mean size is within the margin. Agreement between methods doesn't show that they're right.", "quantities": [{"quantity": "the thermal resistivity that 1e20 defects per cm³ add at 300 K, in m K/kW", "methods_and_checks": ["Each value is from VASP's force constants in that method, our T-matrix for one defect, and phono3py's Boltzmann equation, with our own sum over the three lowest branches. HSE06 and PBEsol take part of their force constants from r²SCAN, so the three aren't independent. Scattering by free carriers is left out, and for dopants that give them the measured added resistivity is typically four times r²SCAN's. For other impurities r²SCAN's is typically off by a factor of 1.6, either way. Both missed our pass mark of 1.5. Defects nearly always lower the conductivity, so the tally of signs says little here."], "members": [{"member": "Al2O3", "note": "In r²SCAN the guest has moved 0.7 Å off the site of the Al that it replaces, so it isn't a plain substitution.", "r²SCAN": 14.2, "HSE06": 14.6, "PBEsol": 14.8}, {"member": "AlN", "note": "It's rough in r²SCAN and PBEsol, for a reason that its own record gives.", "r²SCAN": 5.46, "HSE06": 5.69, "PBEsol": 6.18}], "agreement": {"all methods": {"on_each_member's_sign": {"agree": 2, "disagree": 0}, "on_each_pair's_order": {"agree": 1, "disagree": 0}}, "HSE06 against r²SCAN": {"on_each_member's_sign": {"agree": 2, "disagree": 0}, "on_each_pair's_order": {"agree": 1, "disagree": 0}, "mean_difference": 0.315, "mean_absolute_difference_as_percent_of_the_mean_size": 3.2, "mean_absolute_difference_in_changes_between_members_as_percent_of_their_mean_size": 1.9}, "PBEsol against r²SCAN": {"on_each_member's_sign": {"agree": 2, "disagree": 0}, "on_each_pair's_order": {"agree": 1, "disagree": 0}, "mean_difference": 0.66, "mean_absolute_difference_as_percent_of_the_mean_size": 6.7, "mean_absolute_difference_in_changes_between_members_as_percent_of_their_mean_size": 1.4}}}, {"quantity": "the fall in the conductivity, as a mean over directions, at 300 K with 1e20 defects per cm³, in per cent", "methods_and_checks": ["Each value is from VASP's force constants in that method, our T-matrix for one defect, and phono3py's Boltzmann equation, with our own sum over the three lowest branches. HSE06 and PBEsol take part of their force constants from r²SCAN, so the three aren't independent. Scattering by free carriers is left out, and for dopants that give them the measured added resistivity is typically four times r²SCAN's. For other impurities r²SCAN's is typically off by a factor of 1.6, either way. Both missed our pass mark of 1.5. Defects nearly always lower the conductivity, so the tally of signs says little here."], "members": [{"member": "Al2O3", "note": "In r²SCAN the guest has moved 0.7 Å off the site of the Al that it replaces, so it isn't a plain substitution.", "r²SCAN": 35.6, "HSE06": 34.9, "PBEsol": 34.7}, {"member": "AlN", "note": "It's rough in r²SCAN and PBEsol, for a reason that its own record gives.", "r²SCAN": 64.9, "HSE06": 65.6, "PBEsol": 65.6}], "agreement": {"margin": 1.0, "all methods": {"on_each_member's_sign": {"agree": 2, "disagree": 0}, "on_each_pair's_order": {"agree": 1, "disagree": 0}}, "HSE06 against r²SCAN": {"on_each_member's_sign": {"agree": 2, "disagree": 0}, "on_each_pair's_order": {"agree": 1, "disagree": 0}, "mean_difference": 0.0, "mean_absolute_difference_as_percent_of_the_mean_size": 1.4, "mean_absolute_difference_in_changes_between_members_as_percent_of_their_mean_size": 4.8}, "PBEsol against r²SCAN": {"on_each_member's_sign": {"agree": 2, "disagree": 0}, "on_each_pair's_order": {"agree": 1, "disagree": 0}, "mean_difference": -0.1, "mean_absolute_difference_as_percent_of_the_mean_size": 1.6, "mean_absolute_difference_in_changes_between_members_as_percent_of_their_mean_size": 5.5}}}, {"quantity": "the guest's mean stiffness against being moved alone, as a change in per cent from that of the atom that it replaces", "methods_and_checks": ["Each value is from VASP's force constants in that method, our T-matrix for one defect, and phono3py's Boltzmann equation, with our own sum over the three lowest branches. HSE06 and PBEsol take part of their force constants from r²SCAN, so the three aren't independent. Scattering by free carriers is left out, and for dopants that give them the measured added resistivity is typically four times r²SCAN's. For other impurities r²SCAN's is typically off by a factor of 1.6, either way. Both missed our pass mark of 1.5."], "members": [{"member": "Al2O3", "note": "In r²SCAN the guest has moved 0.7 Å off the site of the Al that it replaces, so it isn't a plain substitution.", "r²SCAN": -39.0, "HSE06": -36.0, "PBEsol": -39.0}, {"member": "AlN", "note": "It's rough in r²SCAN and PBEsol, for a reason that its own record gives.", "r²SCAN": -77.0, "HSE06": -75.0, "PBEsol": -75.0}], "agreement": {"margin": 2.0, "all methods": {"on_each_member's_sign": {"agree": 2, "disagree": 0}, "on_each_pair's_order": {"agree": 1, "disagree": 0}}, "HSE06 against r²SCAN": {"on_each_member's_sign": {"agree": 2, "disagree": 0}, "on_each_pair's_order": {"agree": 1, "disagree": 0}, "mean_difference": 2.5, "mean_absolute_difference_as_percent_of_the_mean_size": 4.3, "mean_absolute_difference_in_changes_between_members_as_percent_of_their_mean_size": 2.6}, "PBEsol against r²SCAN": {"on_each_member's_sign": {"agree": 2, "disagree": 0}, "on_each_pair's_order": {"agree": 1, "disagree": 0}, "mean_difference": 1.0, "mean_absolute_difference_as_percent_of_the_mean_size": 1.7, "mean_absolute_difference_in_changes_between_members_as_percent_of_their_mean_size": 5.3}}}]}